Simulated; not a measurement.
{"formula": "AcAl(PO4)2", "space_group": "C2/m", "property": "effective masses", "method": {"name": "r²SCAN without spin–orbit coupling or phonons, as the bare bands' conductivity masses, averaged over each edge's carriers at 300 K", "program": "The DFT code and BoltzTraP2 26.3.1", "known_error": "In our tests against HSE06 with spin–orbit coupling, r²SCAN's mean masses were 8% off for the electrons of 12 semiconductors and 13% off for the holes of nine, which were mostly too light."}, "notes": ["A carrier's mass is the harmonic mean over directions.", "The distance to the next band is the least at one k-point, among the states within 0.1 eV of the edge.", "Values are capped at 50 mₑ. A heavier mass is only rough, and the interpolation's noise can make it far too light.", "Coordinates of k are in the reciprocal axes of the conventional cell.", "The remaining notes are on the crystal's structure and ground state.", "The gap in r²SCAN is typically 20 to 30% too narrow, by our tests."], "structure": {"cell": {"a": 8.018, "b": 5.112, "c": 7.297, "beta": 94.46}, "sites": [["Al", "2a", 0, 0, 0], ["Ac", "2c", 0, 0, 0.5], ["P", "4i", 0.3656, 0, 0.2075], ["O", "4i", 0.2233, 0, 0.0624], ["O", "4i", 0.3137, 0, 0.408], ["O", "8j", 0.0251, 0.2529, 0.8095]], "relaxed_in": "r²SCAN", "starting_structure": "a calculated one from the Alexandria database"}, "values": {"electron_mass_mₑ": 0.58, "electron_masses_by_direction_mₑ": {"along b": 0.52, "at 2° from [101]": 0.59, "at 8° from [10−1]": 0.66}, "electron_density_of_states_mass_mₑ": 0.57, "effective_density_of_conduction_states_at_300_K_per_cm3": 1.1e+19, "conduction_bottom_at": "Γ", "distance_to_the_next_conduction_band_eV": 1.08, "hole_mass_mₑ": 2.2, "hole_masses_by_direction_mₑ": {"along b": 1.1, "along a": 2.4, "normal to the ab plane": "over 50"}, "hole_density_of_states_mass_mₑ": 4.6, "effective_density_of_valence_states_at_300_K_per_cm3": 2.5e+20, "valence_top_at": "zone-boundary point k = (0, 0, 0.5)", "distance_to_the_next_valence_band_eV": 0.04}, "ground_state": {"method": "r²SCAN", "program": "dft", "energy_above_hull_meV_per_atom": 13, "magnetic_order": "none"}, "notes_on_the_results": {"notes": ["The valence band comes within 0.02 eV of its top at Γ too.", "Holes, whose edge lies at the zone-boundary point k = (0, 0, 0.5): 1.10 mₑ along b, 2.35 along a and 100 normal to the ab plane, with a harmonic mean of 2.24. Their band comes within 0.02 eV of that edge at Γ, where the gap counts as direct. Their density-of-states mass, with all bands and valleys, is 4.61 mₑ. At the edge's own wavevector, the next band lies 0.08 eV lower. Among the states within 0.1 eV of the edge, that vertical distance falls to about 0.04 eV."]}, "run_times": {"this_property": ["r²SCAN single point with band energies, 2 runs (12 atoms, 64 k-points): 11 s (bands at 1 k-point) and 31 s (bands at 105 k-points) on 4 vCPUs (Intel Xeon).", "r²SCAN single point with band energies, 4 runs (12 atoms, 64 k-points): from 6 s (bands at 256 k-points) to 26 s (bands at 320 k-points) on 16 vCPUs, summing to 67 s.", "BoltzTraP2, band interpolation and Boltzmann transport (12 atoms, 3 bands, 587 irreducible k-points): 6 s on 4 vCPUs (AMD EPYC).", "Together these used 21 vCPU-minutes."]}}